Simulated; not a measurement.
{"film": "amorphous Ga–Zn oxide (Ga:Zn = 1:2)", "defect": "one added H", "series": "Added H atoms in amorphous Ga–Zn oxide (Ga:Zn = 1:2), from site to site", "method": "Plane-wave PAW DFT in our DFT code, at the one k-point (¼, ¼, ¼) and at the film's own fixed lattice. r²SCAN found the structures, with the middle of a smooth cutoff at 330 eV in the searches and then at 540 eV. HSE06, DD-PBE0 and HISS are single points at those structures, at 510 eV. DD-PBE0 has 1/ε∞ = 0.302 of exact exchange, by the film's calculated ε∞, and HISS is a double range-separated hybrid. An even number of electrons was relaxed without spin, and then tested for a lower magnetic state in r²SCAN, but in the hybrids only at saddles with a narrow gap. \"HSE06, relaxed\" is no single point, but has each structure converged again in HSE06. At each charge DFT relaxed starting structures about the site, and for a full shell that stayed there a learned potential proposed more. The lowest form at the site was taken, which needn't be the lowest in the cell. Where hops were searched, it then settled, step by step, into any lower minimum that it reaches with its electrons kept, either over less than 0.2 eV or, if that minimum is no hop away, by a way no higher than its lowest hop. Values are for the settled form unless they say otherwise. H was searched throughout one sphere, of radius 3.5 Å about an O, so its forms lie at different places. At +1 it's a hydroxyl. At −1 it was searched as H⁻ on metal, and separately as a hydroxyl beside two electrons that metals trap within 4.2 Å of the H, and a level takes the lower of those in each method unless it says otherwise. That second search mostly began by drawing two metals together as the O between them made way. It had no learned potential, hops or settling, so how fast its form arises is unknown, and charge 0 wasn't started from it. A formation energy has the Fermi level at the conduction edge, counts O from ½O₂ and H from ½H₂ at rest, and has Kumagai and Oba's correction for a charge's images. A level (q/q′) is the Fermi level at which those charges tie. Levels are counted from the same method's conduction edge in the perfect cell, with its atoms at rest, so a negative one is in the gap and a positive one in the band. That edge is at Γ, from a 2×2×2 mesh. Electrons that spread over more than a quarter of the atoms are the band's, and give no value. Atoms' shares and charges, lengths and harmonic wavenumbers are r²SCAN's. A free energy adds the ideal gas and three modes for each atom that comes or goes, and no other change in the film's vibrations or edges. To see whether the glass itself had relaxed, each full shell's form was undone, with any missing O put back in the best of up to 25 holes. A form one hop away wasn't, and may include such a gain. It's the end of one of the lowest few hops, and others may end lower. In, Ga and Zn count as bonded to O within 2.65, 2.35 and 2.5 Å, and to H within 2.45, 2.2 and 2.25. A bond to O is broken or made if it passes that by 0.15 Å on both sides. Coordinates are in Å from the O, the vacant site, the H or the middle of two H.", "film's_making": "The film is modelled by 7 cubic, periodic and stoichiometric cells of 156 atoms, with no surface and no hydrogen of their own. A learned potential cooled each from a melt, at 30 K/ps from 1,900 to 700 K, at no pressure. Most compositions were cooled more slowly, but those like this one then tend to crystallise. 1 more of this film's cells was dropped for beginning to crystallise. r²SCAN relaxed the cells to zero pressure, though a cube keeps a shear stress of about 1 GPa, and aged them: it put a vacancy (neutral, and +2) or a proton at each O, or a hydride beside each metal atom, relaxed, undid that and relaxed again, and kept any form that was over 0.04 eV lower with no O–O or metal–metal bond. A wider search can still find lower ones. A sputtered or ALD film isn't made so, and its structure may differ.", "known_errors": "At 34 sites r²SCAN's search was repeated with twice the effort and another seed. Of their 60 forms, 49 kept their energy within 0.05 eV. Seven came out lower, by up to 0.4 eV (about 30% of r²SCAN's gap), and four higher, by up to 0.75. Forms in five compositions were relaxed again in cells eight times as large, in r²SCAN at the lower cutoff and with no new search. Some bare vacancies then gave their electrons to the band, and fell by 0.4 to 1.5 eV (30% of r²SCAN's gap or more), so the small cell can hold forms that a film wouldn't. They were all three neutral ones whose filled level lay within 0.3 eV of the conduction edge, three of 13 from there to 0.7, and seven of nine at +1 within 0.6, but none of 13 deeper forms. With electrons kept at the defect, 39 levels moved by 0.05 eV (root mean square; 4% of that gap), and 81 formation energies by 0.06, but 20 others, in which more than five atoms move over 0.5 Å, by 0.18 (15%). At the same structures, 16 r²SCAN levels differed in VASP by 0.04 eV, and 40 formation energies by 0.07 (root mean squares; 3 and 5% of the gap). From each method's conduction edge, 29 levels lay on average 0.57 eV higher in r²SCAN than in the RPA with G₀W₀'s edge, and 0.40 higher in HSE06 (19 and 14% of G₀W₀'s gap). DD-PBE0's and HISS's differed from the RPA's by 2 and 5% of it (root mean squares), though their gaps are 17% wider. Those tests were made before the hydroxyl was searched at −1. With about twice the starts its energy stayed within 0.05 eV at 17 of 24 sites, fell at six, by up to 0.3 eV (about 25% of r²SCAN's gap), and rose at one, by 0.4. A site then also starts from the whole cell's other minima, which lowered about one in eight, by a median of 0.3 eV and up to 1.2. Others may be missed by as much. In cells eight times as large, 20 forms with two electrons trapped beside one H were relaxed again too. Five of the nine whose filled level lay over r²SCAN's conduction edge or within 0.3 eV of it gave them to the band, but none of 11 deeper ones. With their electrons kept, their levels moved by 0.05 eV (root mean square; 3% of r²SCAN's gap). With the hydroxyl, 13 r²SCAN levels differed in VASP by 0.02 eV (2% of the gap), and 11 lay on average 0.57 eV over the RPA's, HSE06's 0.36 over, DD-PBE0's 0.04 under and HISS's 0.06 over (19, 12, 1 and 2% of G₀W₀'s gap). The correction for images puts its whole charge at the H, which by a model of two point charges lowers its level by about 0.02 eV.", "lab_check": "We found no measured thermodynamic level or formation energy of this defect in an amorphous film, so those and their trends with composition are unchecked. r²SCAN and HSE06 make H a shallow donor in crystalline ZnO, In₂O₃ and β-Ga₂O₃, as H or muonium is observed to be, while DD-PBE0 and HISS put its (+1/−1) level 0.3 eV under β-Ga₂O₃'s conduction edge. In dense amorphous InGaZnO₄ each method makes the lowest H⁺ stabler than the lowest H⁻ up to the conduction edge, in all eight cells, and in HSE06 no neutral atom was stable at any of 58 sites, as measured carriers and muons imply. A hydroxyl beside two trapped electrons, which was searched after that check, is stabler than the cell's lowest H⁺ at the edge in one of them in DD-PBE0 and HISS, and in none in r²SCAN or HSE06. With no bar set, H⁻'s filled level there (at the 50 or so sites where it stood out from the valence band) was on average 27% shallower in HSE06 than a measured state that grows with H but may be OH's, and 3 to 6% deeper in HISS and DD-PBE0. Five of hydrogen's harmonic wavenumbers in crystalline ZnO and In₂O₃ were 5.3% from measured ones in r²SCAN (root mean square, with the stretches' anharmonicity taken out), which just misses our bar of 5%. HSE06's gap of amorphous InGaZnO₄ is 21% under measured ones, and DD-PBE0's and HISS's are 8 to 9% over.", "cell": {"atoms": "Ga24 Zn48 O84", "side_Å": 12.45, "film's_density_g/cm³": 5.14}, "site": "cell 2, site 134, an O that was chosen at random, apart from its cell's others", "cell's_gap_eV": {"r²SCAN": 1.56, "HSE06": 2.76, "DD-PBE0": 3.97, "HISS": 3.69, "HSE06, relaxed": 2.79}, "calculated_static_permittivity_in_the_correction": 10.6, "charges": [{"charge": "+1", "starting_structures": "50, of which 15 went to another place or bonding", "hydrogen_is": "a hydroxyl", "hydrogen": [{"nearest_O_Å": 0.97, "next_O_Å": 2.01, "between_those_O_Å": 2.92, "nearest_O's_metals": "Zn at 1.93 Å (4 O), Zn at 2.01 Å (4 O)", "Bader_charge_e": 0.6}], "from_the_chosen_site_Å": 3.25, "film's_change": {"furthest_move": "Ga by 1.41 Å", "move_over_0.5_Å": "1 Ga, 1 O and 1 Zn", "bonds_broken": "1 Ga–O and 2 Zn–O", "bonds_made": "1 Ga–O and 2 Zn–O"}, "atoms_within_3.5_Å_xyz": "H 0.00 0.00 0.00; O -0.51 -0.50 0.65; O 1.39 0.26 -1.43; Zn 0.59 -1.38 1.97; Zn -2.43 -0.17 1.14; Zn -1.93 1.95 -0.63; O -0.43 2.78 0.15; Ga 0.16 0.42 -2.81; Ga 2.42 -1.29 -1.41; O -0.77 -1.18 -2.79; O -0.96 1.86 -2.40; O -3.11 0.40 -0.63; O 0.98 1.57 2.69; Zn -2.57 -1.14 -1.67; Zn 2.63 1.73 -1.07; Zn -0.27 -2.83 -1.80; O 1.52 -2.84 -1.15; Zn 2.73 0.78 1.95; O -2.13 1.24 2.43; Ga -0.06 2.93 1.89", "H's_wavenumbers_cm⁻¹": [3631, 966, 482], "formation_energy_eV": {"r²SCAN": -1.29, "HSE06": -1.07, "DD-PBE0": -0.59, "HISS": -0.78, "HSE06, relaxed": -1.05}, "of_which_the_images'_correction_in_r²SCAN_eV": 0.12}, {"charge": "0", "searched_without": "any start from the hydroxyl beside trapped electrons, which with one electron may be a form too, and the lowest", "starting_structures": "2, of which 2 gave electrons to the conduction band", "no_form": "r²SCAN found none here, and the hybrids weren't tried."}, {"charge": "−1", "searched_as": "H⁻ on metal", "starting_structures": "45, of which 8 went to another place or bonding and 7 gave electrons to the conduction band", "hydrogen_is": "H on metal", "hydrogen": [{"nearest_O_Å": 2.107, "its_metals": "Ga at 1.52 Å (3 O), Zn at 2.23 Å (4 O)", "Bader_charge_e": -0.36}], "from_the_chosen_site_Å": 3.59, "film's_change": {"furthest_move": "Zn by 1.48 Å", "move_over_0.5_Å": "3 Zn, 4 Ga and 4 O", "bonds_broken": "4 Ga–O and 3 Zn–O", "bonds_made": "4 Ga–O and 2 Zn–O"}, "atoms_within_3.5_Å_xyz": "H 0.00 0.00 0.00; Ga -1.44 0.17 0.47; O 1.83 -0.14 -1.03; Zn 0.87 -1.77 -1.04; Zn 0.78 1.22 -1.80; O -1.09 0.65 -2.20; O -1.25 -0.46 2.22; O -0.84 -2.61 -0.35; O 1.74 1.21 1.86; O -1.97 1.98 0.55; Zn 0.44 -1.15 2.61; O 0.85 2.82 -0.66; O -3.06 -0.66 -0.10; Zn 2.16 2.60 0.67; Ga -0.84 3.34 -0.21", "H's_wavenumbers_cm⁻¹": [2092, 765, 580], "highest_filled_Kohn–Sham_level_with_over_8%_on_H,_where_near_or_over_the_valence_edge_eV": {"r²SCAN": -1.18, "HSE06": -2.26, "DD-PBE0": -3.44, "HISS": -3.11, "HSE06, relaxed": -2.29}, "formation_energy_eV": {"r²SCAN": 0.83, "HSE06": 0.57, "DD-PBE0": 0.0, "HISS": 0.03, "HSE06, relaxed": 0.55}, "of_which_the_images'_correction_in_r²SCAN_eV": 0.08}, {"charge": "−1", "searched_as": "a hydroxyl beside two trapped electrons", "starting_structures": "86, of which 32 gave electrons to the conduction band, 13 went to another place or bonding and 2 trapped their charge elsewhere in the film. The structure given was relaxed from a minimum of another search in this cell", "hydrogen_is": "a hydroxyl", "hydrogen": [{"nearest_O_Å": 1.007, "next_O_Å": 1.54, "between_those_O_Å": 2.51, "nearest_O's_metals": "Ga at 1.84 Å (4 O), Zn at 1.96 Å (4 O)", "Bader_charge_e": 0.63}], "trapped_electrons": {"of_the_highest_filled_level": "Zn with 3 O has 17% (and gains 0.45 e), Zn with 3 O has 16% (and gains 0.42 e), Zn with 3 O has 13% (and gains 0.32 e)", "closest_of_those_metals": "Zn–Zn at 2.46 Å, against 3.15 in the perfect film"}, "from_the_chosen_site_Å": 3.44, "film's_change": {"furthest_move": "O by 1.89 Å", "move_over_0.5_Å": "3 O, 3 Zn and 2 Ga", "bonds_broken": "3 Ga–O and 4 Zn–O", "bonds_made": "3 Ga–O and 2 Zn–O"}, "atoms_within_3.5_Å_xyz": "H 0.00 0.00 0.00; O -0.54 -0.81 -0.26; O 0.65 1.40 -0.06; Ga -2.02 -0.11 -1.11; Zn 0.70 -2.14 -0.99; Zn 1.93 0.82 -1.46; O 2.30 -1.04 -0.92; Ga -0.77 2.59 -0.16; Zn 1.27 1.66 1.79; O -2.38 1.58 -0.41; O -0.58 2.66 1.83; O 0.93 0.40 -3.21; O 2.87 0.43 1.82; O -2.57 -0.83 2.17", "H's_wavenumbers_cm⁻¹": [2860, 1284, 944], "trapped_electrons'_Kohn–Sham_level_eV": {"r²SCAN": -0.61, "HSE06": -1.33, "DD-PBE0": -2.39, "HISS": -1.89, "HSE06, relaxed": -1.32}, "formation_energy_eV": {"r²SCAN": 0.67, "HSE06": 0.48, "DD-PBE0": 0.01, "HISS": 0.21, "HSE06, relaxed": 0.46}, "of_which_the_images'_correction_in_r²SCAN_eV": 0.09, "relaxed_at_+1,_in_r²SCAN_at_the_lower_cutoff": {"over_the_form_given_at_+1_eV": 1.12, "film's_furthest_atom_from_its_first_place_Å": 1.21}}], "level_(+1/−1)_from_the_conduction_edge_eV": {"r²SCAN": 0.98, "HSE06": 0.77, "DD-PBE0": 0.3, "HISS": 0.4, "HSE06, relaxed": 0.75}, "that_level_with_each_form_at_−1_eV": {"searched as H⁻ on metal": {"r²SCAN": 1.06, "HSE06": 0.82, "DD-PBE0": 0.3, "HISS": 0.4, "HSE06, relaxed": 0.8}, "searched as a hydroxyl beside two trapped electrons": {"r²SCAN": 0.98, "HSE06": 0.77, "DD-PBE0": 0.3, "HISS": 0.5, "HSE06, relaxed": 0.75}}, "stable_charge_at_the_conduction_edge,_before_any_hop": {"r²SCAN": "+1", "HSE06": "+1", "DD-PBE0": "+1", "HISS": "+1", "HSE06, relaxed": "+1"}, "those_methods_agree_on_it": true, "notes": ["At charge +1, the film doesn't go back once the defect is undone, but in r²SCAN stays 0.40 eV over where it began.", "In the first form at −1, it settled outside the places or the bonding that were searched, and the values are for where it went.", "In the second form at −1, the film doesn't go back once the defect is undone, but in r²SCAN stays 0.42 eV over where it began."], "note_on_the_runs": "A run of rough relaxations has up to four, with the time of all and the steps of the longest.", "run_times": ["rough r²SCAN relaxations of a search, in our DFT code, 56 runs (156 to 157 atoms): 60 to 2,085 s each on 4 vCPUs (AMD EPYC, AMD EPYC 9755, Intel Xeon).", "relaxations with a learned potential, and not DFT, 2 runs (157 atoms): 3 to 5 s each on one shared H100.", "r²SCAN relaxation and single point, in our DFT code, 7 runs (156 to 157 atoms): 122 to 402 s each on 8 vCPUs (AMD EPYC, AMD EPYC 9755, Intel Xeon).", "single points in HSE06, DD-PBE0, HISS, with the search for lower states, in our DFT code, 3 runs (157 atoms): 38 to 47 s each on one H100.", "HSE06 relaxation and single point, in our DFT code, 3 runs (157 atoms): 20 to 30 s each on one H100.", "r²SCAN force constants by finite differences, in our DFT code, 3 runs (157 atoms): 128 to 625 s each on 8 vCPUs (AMD EPYC, AMD EPYC 9755).", "the molecule H₂ in each method, in our DFT code (2 atoms): 42 s on one H200.", "single points in HSE06, DD-PBE0, HISS, with the search for lower states, in our DFT code (156 atoms): 1,598 s on 16 vCPUs (Intel Xeon).", "HSE06 relaxation and single point, in our DFT code (156 atoms): 1,850 s on 16 vCPUs (Intel Xeon).", "single points in r²SCAN, HSE06, DD-PBE0, HISS, with the search for lower states, in our DFT code (156 atoms): 100 s on one H100.", "single points in HSE06, with the search for lower states, in our DFT code (156 atoms): 37 s on one H100."]}